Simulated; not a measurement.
{"formula": "C3H14F2N2O13S2U2", "space_group": "P2_1", "property": "spin–orbit splittings at the band edges", "method": {"name": "r²SCAN with spin–orbit coupling", "program": "dft", "known_error": "In our tests on 11 semiconductors with no atom heavier than tellurium, r²SCAN's split-off energies were typically 5% under the measured ones (in Carrier and Wei, arXiv:cond-mat/0403409), while its gaps are usually too narrow, and its spin splittings have had only one test against measurement (Sakano et al., arXiv:1205.3005)."}, "notes": ["The bands, and so the gap, were made self-consistent with spin–orbit coupling, with no atom moved.", "Coordinates of k are in the reciprocal axes of the conventional cell.", "The remaining notes are on the crystal's structure and ground state.", "Where empty 5f levels set the gap, that in r²SCAN+rVV10 can be far narrower than a hybrid functional's, and we haven't tested it against measurement.", "With spin–orbit coupling a gap in r²SCAN+rVV10 is usually too narrow, so it needn't be nearer the real one than the gap without."], "caution": "Some of these results are doubtful; see the notes after them.", "values": {"r²SCAN_gap_without_the_coupling_eV": 2.64, "r²SCAN_gap_with_the_coupling_eV": 2.26, "valence_top_at": "near k = (0.5, 0.33, −0.5)", "conduction_bottom_at": "near k = (0.08, 0, 0.25)", "valence_spin_splitting_meV": 18, "valence_spin_splitting_coefficient_α_eV_Å": 0.09, "conduction_spin_splitting_meV": 15, "conduction_spin_splitting_coefficient_α_eV_Å": 0.1}, "structure": {"cell": {"a": 6.757, "b": 8.027, "c": 14.348, "beta": 96.06}, "sites": [["N", "2a", 0.1223, -0.0025, 0.2348], ["N", "2a", 0.2493, 0.9655, 0.7551], ["H", "2a", 0.0488, 0.4243, 0.6598], ["H", "2a", 0.0833, 0.2198, 0.8412], ["H", "2a", 0.0818, 0.6706, 0.2588], ["H", "2a", 0.1452, 0.8876, 0.7202], ["H", "2a", 0.1303, 0.115, 0.2635], ["H", "2a", 0.1163, 1.0058, 0.1632], ["H", "2a", 0.1875, 0.4784, 0.767], ["H", "2a", 0.2024, 0.1386, 0.6459], ["H", "2a", 0.2349, 0.9576, 0.825], ["H", "2a", 0.2493, 0.9345, 0.2592], ["H", "2a", 0.2601, 0.3737, 0.2112], ["H", "2a", 0.3701, 0.2025, 0.7421], ["H", "2a", 0.3926, 0.9222, 0.7466], ["H", "2a", 0.311, 0.4429, 0.312], ["U", "2a", 0.3855, 0.7104, 0.4883], ["U", "2a", 0.4025, 0.7758, 0.0195], ["C", "2a", 0.061, 0.2294, 0.7648], ["C", "2a", 0.0568, 0.411, 0.7356], ["C", "2a", 0.2282, 0.1412, 0.7221], ["O", "2a", 0.0211, 0.2528, 0.3537], ["O", "2a", 0.0715, 0.8395, 0.4949], ["O", "2a", 0.0886, 0.9208, 0.0265], ["O", "2a", 0.0662, 0.3201, 0.1229], ["O", "2a", 0.1466, 0.5093, 0.4224], ["O", "2a", 0.1668, 0.5823, 0.0618], ["O", "2a", 0.2516, 0.3273, 0.9863], ["O", "2a", 0.2614, 0.2465, 0.4919], ["O", "2a", 0.363, 0.7016, 0.9027], ["O", "2a", 0.3782, 0.7918, 0.3722], ["O", "2a", 0.3679, 0.3876, 0.2614], ["O", "2a", 0.3813, 0.6253, 0.6015], ["O", "2a", 0.4407, 0.8473, 0.1373], ["S", "2a", 0.0894, 0.334, 0.4423], ["S", "2a", 0.0997, 0.4099, 0.0376], ["F", "2a", 0.4273, 0.0308, 0.9443], ["F", "2a", 0.4548, 0.9685, 0.5541]], "relaxed_in": "r²SCAN+rVV10", "starting_structure": "a measured one from the Crystallography Open Database"}, "ground_state": {"method": "r²SCAN+rVV10", "program": "dft", "energy_above_hull_meV_per_atom": 74, "magnetic_order": "none"}, "notes_on_the_results": {"notes": ["r²SCAN's gap with the coupling, 2.26 eV, is well under HSE06's with spin–orbit coupling, 4.14, which can make the spin splittings many times too large.", "Without the coupling, the conduction edge at the zone-boundary point k = (0, 0, 0.5) has three levels within 44 meV. With it, the second pair of levels there lies 108 meV higher than the first, and the third 131 meV higher. The closest fit to one threefold level has a split-off energy of 114 meV. That doesn't count as a value, since they may be unrelated f levels of U.", "Without the coupling, the valence edge isn't a threefold level that lies clear of the other bands, so it gets no split-off energy.", "Spins at the valence edge: the band's two branches lie 18 meV apart. The edge lies 0.130 Å⁻¹ from the zone-boundary point k = (0.5, 0.5, −0.5), where time reversal makes them meet, and 6.0 meV higher than the band there. Near that point they part by 2αk, with a linear coefficient α of 0.09 eV Å along [0 1 0] and next to nothing across it. The spins keep mostly to one axis, along [0 1 0]. Their component along it makes up 100% of their squared length, with each direction of k weighted by its splitting squared. Rashba's pattern makes up 0% of the spins' squared length, with the same weights.", "Spins at the conduction edge: the band's two branches lie 15 meV apart. The edge lies 0.128 Å⁻¹ from the zone-boundary point k = (0, 0, 0.5), where time reversal makes them meet, and 5.0 meV lower than the band there. Near that point they part by 2αk, with a linear coefficient α of 0.10 eV Å along [1 0 0], 0.07 along [0 1 0], and next to nothing at right angles to both. The spins keep mostly to one axis, roughly along [0 0 1]. Their component along it makes up 100% of their squared length, with each direction of k weighted by its splitting squared. But the spin–orbit field that splits the branches keeps less to one axis than the spins do, since they follow it more fully along some axes than along others. The field's share, which is the largest α² over the sum of α² along α's three principal axes, is 69%, and counts as the overall share. Rashba's pattern makes up 49% of the spins' squared length, with the same weights.", "The remaining notes are on the crystal's structure and ground state.", "The ground state's band edges weren't searched for again with spin–orbit coupling, so its gap with that may be too wide."]}, "run_times": {"this_property": ["r²SCAN single point, 2 runs (76 atoms): 18 s (18 k-points) and 35 s (48 k-points) on 16 vCPUs (AMD EPYC).", "r²SCAN single point with band energies, 2 runs (76 atoms, 18 k-points): 42 s (bands at 23 k-points) and 52 s (bands at 60 k-points) on 16 vCPUs (AMD EPYC).", "r²SCAN+SOC single point with band energies (76 atoms, 18 k-points, with a search for the band edges over many further k-points): 6.2 min on 16 vCPUs (AMD EPYC).", "Together these used 2.3 vCPU-hours."]}}